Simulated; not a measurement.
{"formula": "SrGeS2", "space_group": "Pm", "property": "Raman spectrum", "method": {"name": "harmonic modes at Γ, from force constants, Born charges and Raman tensors by perturbation theory in r²SCAN, with Placzek's formula for a powder's areas at 532 nm and 300 K, off resonance", "program": "The DFT code, with our own scripts for the modes, their symmetries and their areas", "known_error": "In our tests on 40 insulators, half of 110 measured Raman lines were met within 1.4%, and nine in ten within 7%; the line of largest area was the one that is measured strongest in 8 of 10 crystals (whose spectra we took from memory), and no efficiency was set against a measured one."}, "notes": ["Strongest means of largest area. Widths aren't calculated, and a narrow line may stand taller.", "Only a few kinds of bond are examined in naming a mode's motion, so it may also stretch others.", "Stability away from Γ wasn't calculated."], "caution": "Some of these results are doubtful; see the notes after them.", "structure": {"cell": {"a": 4.174, "b": 4.06, "c": 5.79, "beta": 106.62}, "sites": [["Sr", "1a", 0, 0, 0], ["Ge", "1b", 0.369, 0.5, 0.4667], ["S", "1a", 0.7091, 0, 0.4406], ["S", "1b", 0.4555, 0.5, 0.873]], "relaxed_in": "r²SCAN", "starting_structure": "a calculated one from the Alexandria database"}, "values": {"lines_allowed_by_symmetry": 9, "strongest_line_cm-1": 125, "strongest_line_percent_of_area": 35, "strongest_line_efficiency_1e-9_per_cm_per_sr": 7900, "total_efficiency_1e-9_per_cm_per_sr": 22000, "lines": [{"frequency_cm-1": 92, "symmetry": "A′", "area_percent_of_strongest": 4, "kinetic_energy_and_motion": "Ge 40%, Sr 40%, S 21%"}, {"frequency_cm-1": 98, "symmetry": "A″", "area_percent_of_strongest": 24, "kinetic_energy_and_motion": "Ge 51%, Sr 40%"}, {"frequency_cm-1": 125, "symmetry": "A″", "area_percent_of_strongest": 100, "kinetic_energy_and_motion": "S 80%, Ge 17%; stretches Ge–S"}, {"frequency_cm-1": 129, "symmetry": "A′", "area_percent_of_strongest": 48, "kinetic_energy_and_motion": "Sr 59%, Ge 22%, S 19%"}, {"frequency_cm-1": 196, "symmetry": "A′", "area_percent_of_strongest": 37, "kinetic_energy_and_motion": "S 78%"}, {"frequency_cm-1": 224, "symmetry": "A″", "area_percent_of_strongest": 9, "kinetic_energy_and_motion": "S 82%, Sr 17%"}, {"frequency_cm-1": 226, "symmetry": "A′", "area_percent_of_strongest": 15, "kinetic_energy_and_motion": "S 75%"}, {"frequency_cm-1": 240, "symmetry": "A′", "area_percent_of_strongest": 33, "kinetic_energy_and_motion": "S 80%, Ge 19%; stretches Ge–S"}, {"frequency_cm-1": 347, "symmetry": "A′", "area_percent_of_strongest": 13, "kinetic_energy_and_motion": "S 70%, Ge 30%; stretches Ge–S"}], "optical_modes_by_where_symmetry_allows_them": {"Raman and infrared": "6A′ + 3A″"}, "mean_electronic_permittivity": 7.92}, "ground_state": {"method": "r²SCAN", "program": "dft", "energy_above_hull_meV_per_atom": 68, "magnetic_order": "none"}, "notes_on_the_results": {"notes": ["In the vibration at 125 cm⁻¹, with the largest move of an atom taken as 0.1 Å, the first-order changes of length include −0.11 to +0.11 Å for Ge–S (2.28 to 2.51 Å long, and changing most at 2.51).", "For the three strongest lines, the sites with at least 15% of the kinetic energy are: S1 (80%) and Ge (17%) in the A″ line at 125 cm⁻¹; Sr (59%) and Ge (22%) in the A′ line at 129 cm⁻¹; S1 (57%) and S2 (21%) in the A′ line at 196 cm⁻¹. An element's sites are numbered in the structure's order.", "With a least direct gap of only 1.10 eV in r²SCAN, the Raman strengths are rough, and in our test a gap of 1.2 eV gave ZnO the wrong strongest line. They grow fast as a gap narrows, so any error in the gap shows in them, and a laser of 2.33 eV that is near the real gap, or above it, gives other strengths, by resonance.", "Polar modes are given at their transverse frequencies, with only the Raman area that is scattered within about 15 cm⁻¹ of those. Their longitudinal and oblique waves scatter at other frequencies, up to 380 cm⁻¹, and are left out of the lines, the total and the shares.", "The remaining notes are on the crystal's structure and ground state.", "At its size, the gap in r²SCAN is typically 20 to 40% too narrow, by our tests, and can be under half the real one."]}, "run_times": {"this_property": ["r²SCAN DFPT Γ-point phonons, permittivity and Born charges with their ground state (4 atoms, 240 k-points, 968-point k-mesh for the density and further k-points of its own for the field's response): 38 s on 16 vCPUs (AMD EPYC).", "r²SCAN DFPT Raman tensors and χ⁽²⁾ with their ground state (4 atoms, 144 k-points, 1,521-point k-mesh for the density and further k-points of its own for the field's response): 8.6 min on 16 vCPUs (Intel Xeon).", "Together these used 2.4 vCPU-hours."]}}